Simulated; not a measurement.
{"material": "amorphous Sb₁₉Ge₈S₅₅Te₁₈", "nominal_atomic_percent": {"Ge": 8.0, "S": 55.0, "Sb": 19.0, "Te": 18.0}, "how_its_cells_were_made": "A learned potential (a NEP) cooled 6 melts of about 100 atoms (starting temperature 1200 K) at 0.7 K/ps, under 0.3 GPa, and another, PET-MAD, annealed them. VASP, in r²SCAN+rVV10 without spin, then relaxed each glass's atoms and volume at 0 K. The melts were cooled under a load, which was chosen to bring six trial glasses near their measured densities. So fast a quench leaves more disorder than a real glass has, and the composition may really crystallise or unmix.", "cell": "Number 1 of 6. One cell's values scatter about the glass's.", "atoms_in_the_cell": {"Ge": 8, "S": 54, "Sb": 18, "Te": 18}, "structure": {"method": "A learned potential's quench, last relaxed in r²SCAN+rVV10 by our DFT code.", "cubic_cell_side_angstrom": 14.076, "positions_angstrom": {"Ge": [[9.81, 0.19, 8.16], [4.49, 10.45, 1.2], [7.92, 11.27, 1.74], [12.57, 9.81, 5.16], [11.02, 5.14, 13.02], [4.87, 13.59, 5.0], [10.3, 4.88, 2.55], [6.06, 6.46, 5.35]], "S": [[6.66, 3.06, 9.27], [5.33, 0.38, 11.63], [3.03, 9.16, 2.35], [13.77, 13.27, 13.53], [11.64, 4.13, 0.85], [8.76, 6.12, 1.55], [13.4, 0.91, 10.82], [12.36, 10.25, 13.85], [12.19, 7.47, 8.87], [6.49, 0.2, 3.6], [7.74, 13.64, 8.79], [10.82, 10.02, 6.53], [11.63, 3.81, 6.53], [13.47, 7.92, 6.01], [4.14, 2.96, 3.14], [11.58, 6.01, 3.86], [0.83, 4.72, 5.08], [5.3, 5.41, 0.37], [4.87, 4.71, 6.11], [2.19, 8.93, 8.39], [9.47, 5.15, 8.73], [5.21, 9.3, 13.52], [8.97, 9.48, 0.96], [4.55, 1.31, 6.31], [3.14, 12.97, 3.73], [7.51, 12.81, 0.19], [1.33, 10.23, 2.73], [8.22, 5.98, 5.27], [5.67, 8.76, 10.11], [9.97, 0.5, 5.97], [0.17, 7.3, 0.67], [6.01, 10.77, 2.78], [5.29, 8.09, 6.64], [14.05, 1.31, 5.21], [11.57, 12.9, 8.58], [12.22, 3.94, 11.55], [0.37, 8.8, 11.31], [5.7, 11.94, 6.24], [1.39, 3.02, 8.01], [8.55, 8.29, 8.16], [12.03, 9.51, 3.04], [5.61, 6.96, 3.23], [6.82, 2.1, 0.69], [10.02, 1.97, 9.42], [2.71, 7.6, 5.0], [13.75, 11.65, 5.46], [11.34, 7.31, 12.91], [9.62, 2.88, 3.42], [9.12, 11.66, 3.57], [3.05, 11.27, 10.97], [0.99, 13.5, 8.33], [3.61, 12.25, 0.28], [10.58, 10.14, 10.45], [2.25, 13.23, 6.76]], "Sb": [[9.37, 2.97, 5.92], [7.26, 6.3, 8.89], [5.9, 2.76, 4.88], [7.94, 1.23, 10.63], [3.16, 6.9, 7.35], [2.07, 11.09, 5.09], [10.13, 6.8, 6.97], [5.63, 3.41, 13.06], [6.72, 4.95, 2.34], [13.58, 1.4, 7.57], [5.11, 11.59, 12.42], [12.26, 9.97, 8.66], [12.85, 3.41, 4.4], [4.86, 1.02, 1.8], [9.56, 9.21, 3.35], [10.27, 7.62, 10.57], [13.01, 1.63, 13.14], [3.07, 8.79, 10.67]], "Te": [[2.46, 6.45, 0.95], [0.21, 5.07, 8.55], [8.65, 4.33, 12.21], [3.61, 5.29, 10.73], [0.56, 4.76, 11.29], [4.32, 11.93, 8.28], [3.41, 0.56, 10.27], [12.29, 12.82, 10.99], [12.65, 12.08, 1.26], [0.57, 6.9, 4.13], [1.26, 3.93, 0.54], [10.29, 1.27, 13.85], [0.58, 9.38, 13.55], [6.69, 10.89, 9.49], [9.53, 12.9, 12.73], [4.26, 3.17, 9.06], [7.35, 6.78, 11.73], [2.94, 2.13, 13.38]]}}, "density": {"method": "The volume that VASP's r²SCAN+rVV10 gave after the learned potential's quench.", "known_error": "It was about 4% under the measured density in 32 chalcogenide glasses and films.", "g_per_cm3": 4.05}, "thermal_conductivity": {"method": "Calculated by the harmonic theory of Allen and Feldman, in r²SCAN+rVV10 without spin, by our plane-wave PAW DFT code. That relaxed the cell's atoms again at its volume, to 0.003 eV/Å, and found its force constants by perturbation theory, at 300 eV and Γ. They were interpolated to 4×4×4 wavevectors. The long-ranged forces of the Born charges are left out in this cell, where the filled and empty levels at that k-point, which may be a defect's, lie within 0.5 eV, and the levels there are smeared by 0.05 eV. A mode's diffusivity sums its couplings to the others by the heat flux, and we gave that sum's delta function a Gaussian's standard deviation of 0.47 meV, which is four spacings of the lower half of the modes. The modes have Bose–Einstein statistics, and the structure is frozen at every temperature. Anharmonicity, the long free paths of sound waves, any electrons' heat and a film's interfaces are left out.", "known_error": "It usually reads low, and it failed its check on changes. For about 35 chalcogenide glasses and films at room temperature, it gave a median of about 0.75 of the measured value, and 0.6 to 1.15 for eight in ten. Most bulk selenides read about 0.7, as did Ge₂Sb₂Te₅, the best-measured film, while one laboratory's films and two Te-rich glasses mostly read high. It followed the changes among bulk Ge–Ga–Se glasses, but among like tellurides it did worse than assuming none. Other temperatures are unchecked, and many such glasses soften or crystallise below 600 K.", "at_300_k_w_per_m_k": 0.175, "along_x_y_and_z_at_300_k_w_per_m_k": [0.165, 0.17, 0.189], "by_temperature_w_per_m_k": {"100 K": 0.152, "150 K": 0.164, "200 K": 0.17, "250 K": 0.173, "300 K": 0.175, "400 K": 0.177, "500 K": 0.178, "600 K": 0.178}}, "run_times": ["r²SCAN+rVV10 relaxation, perturbation theory and Allen–Feldman sums in our DFT code (98 atoms): 684 s on 16 vCPUs (AMD EPYC)."]}